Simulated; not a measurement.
{"subject": "A step of wet etching: the Si–N bond of SiF₃–N(SiH₃)₂, attacked in water by OH⁻, with 6 further water molecules", "context": "The cluster is a free molecule that stands for one site of silicon nitride, with no lattice to hold it. The etchant is met in TMAH, KOH and ammonia baths. Clusters and etchants are crossed systematically, so this needn't be a workable etch, and one step's rate isn't a film's etch rate.", "cluster_smiles": "F[Si:1](F)(F)[N:2]([SiH3])[SiH3]", "etchant_smiles": "[OH-:3]", "numbered_atoms": "1 is the centre, 2 leaves it, and 3 or an atom like it attacks. Protons on N, O, S and halogens are free to move, so the names are of the starting forms.", "total_charge": -1, "method": {"search": "A learned potential (OrbMol-v2), with a correction for the solvent that we fitted to DFT, searched at random for the complexes, intermediates and saddles, with protons passing directly or by way of the other molecules. It kept only paths on which the named etchant breaks the named bond, though a water may bind the centre too, and which leave the cluster's other bonds whole. So an attack by another of the molecules, on another bond or on a capping group may be faster. Most of that search ran on a quicker network that we taught to copy the potential, which then refined the lowest. All structures are closed shells, so no path by way of radicals, or of the solid's own electrons and holes, was searched.", "structures_and_vibrations": "B3LYP-D4 in PySCF, in a C-PCM continuum of water with SMD's radii (but at least 2 Å for metals), then converged the lowest candidates, followed each saddle downhill to both its ends by relaxations in short steps, and gave the vibrations, by differences of its forces. Its basis is def2-SVP on H to F, and def2-TZVP on heavier atoms without the main groups' f functions, with diffuse functions on N, chalcogens and halogens. Every structure, vibration and energy here is from DFT or beyond. ", "energies": "Final energies are single points by PySCF, in the def2-TZVPD basis with density fitting, in SMD's continuum of water at 25 °C, with SMD18's radii for Br and I and at least 2 Å for each metal. Elements past Kr have def2's scalar-relativistic core potentials, and there is no other relativity, no spin–orbit coupling and no counterpoise correction. The second continuum is C-PCM, with 1.2 times the van der Waals radii (1.32 Å for H, and at least 2.4 Å for metals) and no surface tensions. The values in a vacuum are on the same structures. There most ions with two or more negative charges don't bind their last electrons, which only the basis holds in. CCSD(T) is a composite estimate of its basis limit in a vacuum, with ωB97M-V's solvation energy added: Hartree–Fock in quadruple zeta, MP2's correlation extrapolated from triple and quadruple zeta (both by PySCF), and Psi4's DLPNO-CCSD(T) less its local MP2 in triple zeta, with its normal cut-offs, but for a tight one on pairs and looser ones on triples. The bases are jun-cc-pV(n+d)Z for H, B to F and Al to Cl, cc-pwCVnZ for the d block, and aug-cc-pwCVnZ less its highest diffuse shell for the heavier p block, with core potentials from Cu on. The d block's outer cores and the heavier p block's d shells are correlated, and other cores are frozen. On 14 small reactions of ours, the local approximation was 0.014 eV (0.6% of their mean size) from canonical CCSD(T) on average, and at most 0.04 eV (3%), and bound every complex a little too weakly.", "charges_and_bond_orders": "Charges, Wiberg's bond orders (both in intrinsic atomic orbitals) and frontier levels are ωB97M-V's in SMD. Atoms are numbered by their lines in that point's own structure, and angles are in degrees.", "free_energies": "A free energy adds to each method's energy the zero-point and thermal terms of a rigid rotor and harmonic oscillator, with Grimme's free-rotor entropy for soft modes, at 1 mol/L. Each state is the lowest arrangement that was found for it, with no symmetry number or entropy of conformers, so values are for one bond. Changes of conformer and of hydrogen bonds, the moves of protons away from an intermediate's centre or within the reactants' and products' complexes, and a metal's uptake of water are all taken to be fast.", "barriers_and_rates": "The barrier is the largest rise in free energy along the path, from the separate reactants, their complex, or any intermediate that is reached before that rise's top. B3LYP-D4, with estimated thermal terms, judges which minima off the path are so reached. But where such a minimum seemed deep enough to raise the barrier, and its way in lay within about 30 kJ/mol of that top, ωB97M-V at 25 °C settles it for all methods. Every method's barrier is along the path that is lowest by ωB97M-V, which needn't be its own lowest. Rates are Eyring's, with no tunnelling or recrossing. The continuum is that of pure water at 25 °C at every temperature, which is a rough stand-in for a hot or concentrated bath, and its own entropy is counted in the energy. Bringing molecules together costs a gas's entropy here, so a barrier from the separate reactants probably grows too fast with temperature, by roughly 15 kJ/mol in 100 K, and these rates give no reliable activation energy."}, "known_errors": "These calculations missed their check against measurements, in every method. On 31 measured rates of molecules in water, ωB97M-V's barriers are 13 kJ/mol (17%) off on average, which is over a hundredfold in rate. It orders 49 of 53 clearly different pairs of molecules' rates rightly, but its differences are about as far off as the measured ones are large. Against 19 etch rates of Si, Ge and their compounds, each taken as one site's barrier, it's 27 kJ/mol (30%) off, and orders only 16 of 21 clear pairs rightly, so it doesn't predict selectivities. Its 22 activation energies are 30 kJ/mol (51%) too low on average. No molecule tested an oxidation, fluoride's attack on Si, or any bond of Si or Ge but Si–O, and nothing tested HfO₂, ZrO₂, a low-k film or any III–V compound but AlN. For Si–N bonds, ωB97M-V's barriers are 38 kJ/mol (40%) too low on average against six etch rates of silicon nitride, and they wrongly make it faster than silica in dilute HF. Water's own path also runs in such a bath, so a barrier above water's doesn't mean that this etchant slows the step. In our own tests, three new searches in place of the one, with an earlier and less thorough way of following them up, moved 102 barriers by 4 kJ/mol (6%) on average, 13 of them by over 10, and by at most 26. Converging and vibrating the structures again in a triple-zeta basis on every atom moved 21 smaller cases' barriers by 1.2 kJ/mol (1.4%) on average, and by at most 4. The forces leave out the grid's response. Adding it, on a finer grid, moved 34 structures' free energies by 0.3 kJ/mol on average (0.4% of a typical barrier), and by at most 3.", "separate_reactants": {"about": "The zero of every level is the cluster alone at 1 mol/L, and the etchant together with its waters at 1 mol/L, each in the continuum. The etchant's waters are arranged as in a further search, for forms with fewer hydrogen bonds, whose softer vibrations lower the free energy. ", "cluster": {"centre": "Si2", "centre's_charge": 2.08, "centre's_neighbours": [{"atoms": "Si2–N5", "group": "N(Si)(Si), which leaves", "length_ang": 1.675, "bond_order": 0.83, "charge": -1.36, "hydrogen_bonds_accepted": 0}, {"atoms": "Si2–F1", "group": "F", "length_ang": 1.591, "bond_order": 0.66, "charge": -0.56, "hydrogen_bonds_accepted": 0, "angle_from_the_leaving_atom": 114}, {"atoms": "Si2–F3", "group": "F", "length_ang": 1.592, "bond_order": 0.65, "charge": -0.56, "hydrogen_bonds_accepted": 0, "angle_from_the_leaving_atom": 110}, {"atoms": "Si2–F4", "group": "F", "length_ang": 1.592, "bond_order": 0.66, "charge": -0.56, "hydrogen_bonds_accepted": 0, "angle_from_the_leaving_atom": 114}], "highest_filled_eV": -10.519, "lowest_empty_eV": 0.73}, "etchant_with_its_waters": {"molecules": "OH⁻ + 6 H₂O", "highest_filled_eV": -10.06}}, "mechanism": "associative: the centre takes a new group, and the bond breaks afterwards", "lowest_path_found": [{"point": "the reactants' complex", "molecules": "Si₃H₆NF₃ + OH⁻ + 6 H₂O", "free_energy_at_25_C_kJ_per_mol": {"ωB97M-V": 35.7, "PBE0-D3(BJ)": 39.0, "r²SCAN-D4": 31.1, "LC-ωPBE-D3(BJ)": 43.2, "ωB97M-V in C-PCM": 36.7}, "energy_without_thermal_terms_by_ωB97M-V_kJ_per_mol": -40.8, "centre": "Si2", "centre's_charge": 2.05, "centre's_neighbours": [{"atoms": "Si2–N5", "group": "N(Si)(Si), which leaves", "length_ang": 1.679, "bond_order": 0.83, "charge": -1.35, "hydrogen_bonds_accepted": 0}, {"atoms": "Si2–F1", "group": "F", "length_ang": 1.602, "bond_order": 0.64, "charge": -0.57, "hydrogen_bonds_accepted": 0, "angle_from_the_leaving_atom": 110}, {"atoms": "Si2–F3", "group": "F", "length_ang": 1.59, "bond_order": 0.65, "charge": -0.56, "hydrogen_bonds_accepted": 0, "angle_from_the_leaving_atom": 117}, {"atoms": "Si2–F4", "group": "F", "length_ang": 1.589, "bond_order": 0.66, "charge": -0.56, "hydrogen_bonds_accepted": 0, "angle_from_the_leaving_atom": 114}]}, {"point": "held point 1", "what": "No lower saddle was found for this part, in which Si2–O9 forms, H23 moves from O9 to O12 and H29 moves from O12 to O14. In its place this is the structure relaxed with Si2–O9 held apart, from which DFT falls to the bonded side when it's let go.", "force_left_on_that_bond_eV_per_ang": 0.1, "free_energy_at_25_C_kJ_per_mol": {"ωB97M-V": 39.3, "PBE0-D3(BJ)": 38.1, "r²SCAN-D4": 35.5, "LC-ωPBE-D3(BJ)": 41.7, "ωB97M-V in C-PCM": 34.5}, "energy_without_thermal_terms_by_ωB97M-V_kJ_per_mol": -24.2, "centre": "Si2", "centre's_charge": 2.06, "centre's_neighbours": [{"atoms": "Si2–N5", "group": "N(Si)(Si), which leaves", "length_ang": 1.676, "bond_order": 0.83, "charge": -1.35, "hydrogen_bonds_accepted": 0}, {"atoms": "Si2–F1", "group": "F", "length_ang": 1.588, "bond_order": 0.66, "charge": -0.56, "hydrogen_bonds_accepted": 0, "angle_from_the_leaving_atom": 113}, {"atoms": "Si2–F3", "group": "F", "length_ang": 1.592, "bond_order": 0.65, "charge": -0.57, "hydrogen_bonds_accepted": 0, "angle_from_the_leaving_atom": 115}, {"atoms": "Si2–F4", "group": "F", "length_ang": 1.596, "bond_order": 0.65, "charge": -0.57, "hydrogen_bonds_accepted": 0, "angle_from_the_leaving_atom": 111}, {"atoms": "Si2–O9", "group": "OH₂", "length_ang": 3.367, "bond_order": 0, "charge": -0.79, "hydrogen_bonds_accepted": 1, "angle_from_the_leaving_atom": 77}], "other_imaginary_modes_counted_as_real_per_cm": ["8i"]}, {"point": "intermediate 1", "what": "an adduct", "molecules": "Si₃H₇NOF₃⁻ + 6 H₂O", "free_energy_at_25_C_kJ_per_mol": {"ωB97M-V": -74.5, "PBE0-D3(BJ)": -65.3, "r²SCAN-D4": -70.7, "LC-ωPBE-D3(BJ)": -65.0, "ωB97M-V in C-PCM": -77.8}, "energy_without_thermal_terms_by_ωB97M-V_kJ_per_mol": -168.5, "centre": "Si2", "centre's_charge": 1.93, "centre's_neighbours": [{"atoms": "Si2–N5", "group": "N(Si)(Si), which leaves", "length_ang": 1.746, "bond_order": 0.72, "charge": -1.33, "hydrogen_bonds_accepted": 0}, {"atoms": "Si2–F1", "group": "F", "length_ang": 1.74, "bond_order": 0.46, "charge": -0.61, "hydrogen_bonds_accepted": 1, "angle_from_the_leaving_atom": 91}, {"atoms": "Si2–F3", "group": "F", "length_ang": 1.66, "bond_order": 0.56, "charge": -0.59, "hydrogen_bonds_accepted": 1, "angle_from_the_leaving_atom": 119}, {"atoms": "Si2–F4", "group": "F", "length_ang": 1.708, "bond_order": 0.49, "charge": -0.63, "hydrogen_bonds_accepted": 0, "angle_from_the_leaving_atom": 92}, {"atoms": "Si2–O10", "group": "OH", "length_ang": 1.663, "bond_order": 0.72, "charge": -0.89, "hydrogen_bonds_accepted": 1, "angle_from_the_leaving_atom": 124}]}, {"point": "saddle 1", "what": "Between the two ends of its descents, Si2–O8 forms.", "unstable_mode_per_cm": "90i", "that_mode_mostly_changes": ["Si2–O8"], "free_energy_at_25_C_kJ_per_mol": {"ωB97M-V": -35.0, "PBE0-D3(BJ)": -19.6, "r²SCAN-D4": -27.4, "LC-ωPBE-D3(BJ)": -25.2, "ωB97M-V in C-PCM": -36.2}, "energy_without_thermal_terms_by_ωB97M-V_kJ_per_mol": -124.2, "note": "By ωB97M-V, with the thermal terms, it lies under a neighbouring minimum, and so is no barrier from that side.", "centre": "Si2", "centre's_charge": 1.92, "centre's_neighbours": [{"atoms": "Si2–N5", "group": "N(Si)(Si), which leaves", "length_ang": 1.78, "bond_order": 0.64, "charge": -1.34, "hydrogen_bonds_accepted": 0}, {"atoms": "Si2–F1", "group": "F", "length_ang": 1.707, "bond_order": 0.48, "charge": -0.6, "hydrogen_bonds_accepted": 1, "angle_from_the_leaving_atom": 96}, {"atoms": "Si2–F3", "group": "F", "length_ang": 1.682, "bond_order": 0.54, "charge": -0.63, "hydrogen_bonds_accepted": 0, "angle_from_the_leaving_atom": 100}, {"atoms": "Si2–F4", "group": "F", "length_ang": 1.696, "bond_order": 0.51, "charge": -0.62, "hydrogen_bonds_accepted": 0, "angle_from_the_leaving_atom": 97}, {"atoms": "Si2–O8", "group": "OH₂", "length_ang": 2.42, "bond_order": 0.18, "charge": -0.76, "hydrogen_bonds_accepted": 0, "angle_from_the_leaving_atom": 176}, {"atoms": "Si2–O11", "group": "OH", "length_ang": 1.714, "bond_order": 0.62, "charge": -0.89, "hydrogen_bonds_accepted": 1, "angle_from_the_leaving_atom": 104}]}, {"point": "intermediate 2", "what": "an adduct", "molecules": "Si₃H₉NO₂F₃⁻ + 5 H₂O", "free_energy_at_25_C_kJ_per_mol": {"ωB97M-V": -33.8, "PBE0-D3(BJ)": -20.6, "r²SCAN-D4": -30.4, "LC-ωPBE-D3(BJ)": -27.8, "ωB97M-V in C-PCM": -37.5}, "energy_without_thermal_terms_by_ωB97M-V_kJ_per_mol": -130.0, "centre": "Si2", "centre's_charge": 1.89, "centre's_neighbours": [{"atoms": "Si2–N5", "group": "N(Si)(Si), which leaves", "length_ang": 1.844, "bond_order": 0.58, "charge": -1.33, "hydrogen_bonds_accepted": 0}, {"atoms": "Si2–F1", "group": "F", "length_ang": 1.705, "bond_order": 0.5, "charge": -0.63, "hydrogen_bonds_accepted": 0, "angle_from_the_leaving_atom": 92}, {"atoms": "Si2–F3", "group": "F", "length_ang": 1.709, "bond_order": 0.5, "charge": -0.65, "hydrogen_bonds_accepted": 0, "angle_from_the_leaving_atom": 93}, {"atoms": "Si2–F4", "group": "F", "length_ang": 1.743, "bond_order": 0.47, "charge": -0.61, "hydrogen_bonds_accepted": 1, "angle_from_the_leaving_atom": 179}, {"atoms": "Si2–O8", "group": "OH", "length_ang": 1.75, "bond_order": 0.57, "charge": -0.9, "hydrogen_bonds_accepted": 1, "angle_from_the_leaving_atom": 93}, {"atoms": "Si2–O10", "group": "OH₂", "length_ang": 1.893, "bond_order": 0.39, "charge": -0.69, "hydrogen_bonds_accepted": 0, "angle_from_the_leaving_atom": 90}]}, {"point": "saddle 2", "what": "Between the two ends of its descents, H29 moves from O11 to O12, H31 moves from O14 to N5 and H32 moves from O12 to O14.", "unstable_mode_per_cm": "576i", "that_mode_mostly_changes": ["O12–H32", "O14–H32"], "free_energy_at_25_C_kJ_per_mol": {"ωB97M-V": 6.1, "PBE0-D3(BJ)": 8.1, "r²SCAN-D4": -7.2, "LC-ωPBE-D3(BJ)": 4.0, "ωB97M-V in C-PCM": 8.0}, "energy_without_thermal_terms_by_ωB97M-V_kJ_per_mol": -86.5, "centre": "Si2", "centre's_charge": 1.88, "centre's_neighbours": [{"atoms": "Si2–N5", "group": "N(Si)(Si), which leaves", "length_ang": 1.921, "bond_order": 0.5, "charge": -1.29, "hydrogen_bonds_accepted": 1}, {"atoms": "Si2–F1", "group": "F", "length_ang": 1.734, "bond_order": 0.49, "charge": -0.66, "hydrogen_bonds_accepted": 0, "angle_from_the_leaving_atom": 174}, {"atoms": "Si2–F3", "group": "F", "length_ang": 1.733, "bond_order": 0.48, "charge": -0.64, "hydrogen_bonds_accepted": 0, "angle_from_the_leaving_atom": 89}, {"atoms": "Si2–F4", "group": "F", "length_ang": 1.737, "bond_order": 0.47, "charge": -0.64, "hydrogen_bonds_accepted": 0, "angle_from_the_leaving_atom": 88}, {"atoms": "Si2–O8", "group": "OH", "length_ang": 1.779, "bond_order": 0.52, "charge": -0.85, "hydrogen_bonds_accepted": 2, "angle_from_the_leaving_atom": 93}, {"atoms": "Si2–O11", "group": "OH", "length_ang": 1.766, "bond_order": 0.55, "charge": -0.88, "hydrogen_bonds_accepted": 1, "angle_from_the_leaving_atom": 94}], "other_changing_bonds": [{"atoms": "N5–H31", "length_ang": 1.678, "bond_order": 0.17}, {"atoms": "O11–H29", "length_ang": 1.543, "bond_order": 0.18}, {"atoms": "O12–H29", "length_ang": 1.023, "bond_order": 0.66}, {"atoms": "O12–H32", "length_ang": 1.251, "bond_order": 0.39}, {"atoms": "O14–H31", "length_ang": 1.033, "bond_order": 0.67}, {"atoms": "O14–H32", "length_ang": 1.171, "bond_order": 0.46}]}, {"point": "intermediate 3", "what": "an adduct", "molecules": "Si₃H₉NO₂F₃⁻ + 5 H₂O", "free_energy_at_25_C_kJ_per_mol": {"ωB97M-V": -58.2, "PBE0-D3(BJ)": -42.9, "r²SCAN-D4": -53.3, "LC-ωPBE-D3(BJ)": -53.1, "ωB97M-V in C-PCM": -59.4}, "energy_without_thermal_terms_by_ωB97M-V_kJ_per_mol": -157.4, "centre": "Si2", "centre's_charge": 1.91, "centre's_neighbours": [{"atoms": "Si2–N5", "group": "NH(Si)(Si), which leaves", "length_ang": 2.078, "bond_order": 0.36, "charge": -1.1, "hydrogen_bonds_accepted": 0}, {"atoms": "Si2–F1", "group": "F", "length_ang": 1.696, "bond_order": 0.52, "charge": -0.64, "hydrogen_bonds_accepted": 0, "angle_from_the_leaving_atom": 174}, {"atoms": "Si2–F3", "group": "F", "length_ang": 1.716, "bond_order": 0.49, "charge": -0.63, "hydrogen_bonds_accepted": 0, "angle_from_the_leaving_atom": 86}, {"atoms": "Si2–F4", "group": "F", "length_ang": 1.716, "bond_order": 0.49, "charge": -0.63, "hydrogen_bonds_accepted": 0, "angle_from_the_leaving_atom": 85}, {"atoms": "Si2–O8", "group": "OH", "length_ang": 1.748, "bond_order": 0.56, "charge": -0.86, "hydrogen_bonds_accepted": 2, "angle_from_the_leaving_atom": 89}, {"atoms": "Si2–O11", "group": "OH", "length_ang": 1.736, "bond_order": 0.58, "charge": -0.89, "hydrogen_bonds_accepted": 1, "angle_from_the_leaving_atom": 89}]}, {"point": "saddle 3", "what": "Between the two ends of its descents, Si2–N5 breaks.", "unstable_mode_per_cm": "82i", "that_mode_mostly_changes": ["Si2–N5"], "free_energy_at_25_C_kJ_per_mol": {"ωB97M-V": -59.6, "PBE0-D3(BJ)": -43.4, "r²SCAN-D4": -54.3, "LC-ωPBE-D3(BJ)": -51.5, "ωB97M-V in C-PCM": -61.9}, "energy_without_thermal_terms_by_ωB97M-V_kJ_per_mol": -149.4, "note": "By ωB97M-V, with the thermal terms, it lies under a neighbouring minimum, and so is no barrier from that side.", "centre": "Si2", "centre's_charge": 1.95, "centre's_neighbours": [{"atoms": "Si2–N5", "group": "NH(Si)(Si), which leaves", "length_ang": 2.508, "bond_order": 0.16, "charge": -1.14, "hydrogen_bonds_accepted": 0}, {"atoms": "Si2–F1", "group": "F", "length_ang": 1.695, "bond_order": 0.52, "charge": -0.62, "hydrogen_bonds_accepted": 0, "angle_from_the_leaving_atom": 81}, {"atoms": "Si2–F3", "group": "F", "length_ang": 1.693, "bond_order": 0.52, "charge": -0.62, "hydrogen_bonds_accepted": 0, "angle_from_the_leaving_atom": 81}, {"atoms": "Si2–F4", "group": "F", "length_ang": 1.666, "bond_order": 0.55, "charge": -0.63, "hydrogen_bonds_accepted": 0, "angle_from_the_leaving_atom": 174}, {"atoms": "Si2–O8", "group": "OH", "length_ang": 1.718, "bond_order": 0.61, "charge": -0.89, "hydrogen_bonds_accepted": 1, "angle_from_the_leaving_atom": 84}, {"atoms": "Si2–O10", "group": "OH", "length_ang": 1.715, "bond_order": 0.62, "charge": -0.89, "hydrogen_bonds_accepted": 1, "angle_from_the_leaving_atom": 86}]}, {"point": "the products' complex", "molecules": "SiH₂O₂F₃⁻ + Si₂H₇N + 5 H₂O", "free_energy_at_25_C_kJ_per_mol": {"ωB97M-V": -91.1, "PBE0-D3(BJ)": -84.0, "r²SCAN-D4": -88.1, "LC-ωPBE-D3(BJ)": -87.0, "ωB97M-V in C-PCM": -88.6}, "energy_without_thermal_terms_by_ωB97M-V_kJ_per_mol": -177.4, "centre": "Si2", "centre's_charge": 1.99, "centre's_neighbours": [{"atoms": "Si2–N5", "group": "NH(Si)(Si), which leaves", "length_ang": 3.938, "bond_order": 0, "charge": -1.17, "hydrogen_bonds_accepted": 1}, {"atoms": "Si2–F1", "group": "F", "length_ang": 1.706, "bond_order": 0.5, "charge": -0.66, "hydrogen_bonds_accepted": 0}, {"atoms": "Si2–F3", "group": "F", "length_ang": 1.724, "bond_order": 0.47, "charge": -0.63, "hydrogen_bonds_accepted": 1}, {"atoms": "Si2–F4", "group": "F", "length_ang": 1.643, "bond_order": 0.59, "charge": -0.61, "hydrogen_bonds_accepted": 0}, {"atoms": "Si2–O8", "group": "OH", "length_ang": 1.668, "bond_order": 0.71, "charge": -0.92, "hydrogen_bonds_accepted": 0}, {"atoms": "Si2–O11", "group": "OH", "length_ang": 1.663, "bond_order": 0.69, "charge": -0.88, "hydrogen_bonds_accepted": 2}]}], "barrier": {"at_25_C_kJ_per_mol": {"ωB97M-V": 80.7, "PBE0-D3(BJ)": 73.5, "r²SCAN-D4": 63.5, "LC-ωPBE-D3(BJ)": 69.0, "ωB97M-V in C-PCM": 85.8}, "range_over_the_methods_kJ_per_mol": 22.3, "that_range_as_percent_of_ωB97M-V's_barrier": 28, "by_ωB97M-V_it_runs": "from intermediate 1 to saddle 2", "its_parts_by_ωB97M-V_kJ_per_mol": {"energy_in_a_vacuum": 158.5, "the_continuum": -76.5, "zero_point_energy": -10.3, "thermal_enthalpy": -6.1, "minus_T_times_entropy": 15.1}, "the_same_rise_by_the_structures'_B3LYP-D4_kJ_per_mol": 78.4}, "rates": [{"celsius": 25, "barrier_by_ωB97M-V_kJ_per_mol": 80.7, "log10_of_the_rate_per_second_with_1_mol_per_L_of_etchant": {"ωB97M-V": -1.3, "PBE0-D3(BJ)": -0.1, "r²SCAN-D4": 1.7, "LC-ωPBE-D3(BJ)": 0.7, "ωB97M-V in C-PCM": -2.2}}, {"celsius": 80, "barrier_by_ωB97M-V_kJ_per_mol": 83.0, "log10_of_the_rate_per_second_with_1_mol_per_L_of_etchant": {"ωB97M-V": 0.6, "PBE0-D3(BJ)": 1.7, "r²SCAN-D4": 3.1, "LC-ωPBE-D3(BJ)": 2.3, "ωB97M-V in C-PCM": -0.2}}], "another_path": {"mechanism": "associative: the centre takes a new group, and the bond breaks afterwards", "points": ["the reactants' complex", "held point 1", "intermediate 1", "saddle 1", "intermediate 2", {"point": "saddle 4", "what": "Between the two ends of its descents, H29 moves from O10 to N5.", "unstable_mode_per_cm": "924i", "that_mode_mostly_changes": ["O10–H29", "N5–H29"], "free_energy_at_25_C_kJ_per_mol": {"ωB97M-V": 6.8, "PBE0-D3(BJ)": 12.8, "r²SCAN-D4": -1.8, "LC-ωPBE-D3(BJ)": 7.9, "ωB97M-V in C-PCM": 5.0}, "energy_without_thermal_terms_by_ωB97M-V_kJ_per_mol": -83.4, "centre": "Si2", "centre's_charge": 1.91, "centre's_neighbours": [{"atoms": "Si2–N5", "group": "NH(Si)(Si), which leaves", "length_ang": 1.939, "bond_order": 0.47, "charge": -1.19, "hydrogen_bonds_accepted": 0}, {"atoms": "Si2–F1", "group": "F", "length_ang": 1.708, "bond_order": 0.49, "charge": -0.62, "hydrogen_bonds_accepted": 1, "angle_from_the_leaving_atom": 89}, {"atoms": "Si2–F3", "group": "F", "length_ang": 1.703, "bond_order": 0.52, "charge": -0.65, "hydrogen_bonds_accepted": 0, "angle_from_the_leaving_atom": 179}, {"atoms": "Si2–F4", "group": "F", "length_ang": 1.704, "bond_order": 0.5, "charge": -0.63, "hydrogen_bonds_accepted": 0, "angle_from_the_leaving_atom": 89}, {"atoms": "Si2–O8", "group": "OH₂", "length_ang": 1.869, "bond_order": 0.42, "charge": -0.71, "hydrogen_bonds_accepted": 0, "angle_from_the_leaving_atom": 92}, {"atoms": "Si2–O11", "group": "OH", "length_ang": 1.721, "bond_order": 0.6, "charge": -0.92, "hydrogen_bonds_accepted": 0, "angle_from_the_leaving_atom": 88}], "other_changing_bonds": [{"atoms": "N5–H29", "length_ang": 1.228, "bond_order": 0.49}, {"atoms": "O10–H29", "length_ang": 1.314, "bond_order": 0.34}]}, {"point": "intermediate 4", "what": "an adduct", "molecules": "Si₃H₁₀NO₂F₃ + OH⁻ + 4 H₂O", "free_energy_at_25_C_kJ_per_mol": {"ωB97M-V": 3.8, "PBE0-D3(BJ)": 9.5, "r²SCAN-D4": -2.8, "LC-ωPBE-D3(BJ)": 3.3, "ωB97M-V in C-PCM": -1.0}, "energy_without_thermal_terms_by_ωB97M-V_kJ_per_mol": -86.9, "centre": "Si2", "centre's_charge": 1.93, "centre's_neighbours": [{"atoms": "Si2–N5", "group": "NH(Si)(Si), which leaves", "length_ang": 2.018, "bond_order": 0.4, "charge": -1.12, "hydrogen_bonds_accepted": 0}, {"atoms": "Si2–F1", "group": "F", "length_ang": 1.691, "bond_order": 0.51, "charge": -0.64, "hydrogen_bonds_accepted": 0, "angle_from_the_leaving_atom": 86}, {"atoms": "Si2–F3", "group": "F", "length_ang": 1.695, "bond_order": 0.53, "charge": -0.65, "hydrogen_bonds_accepted": 0, "angle_from_the_leaving_atom": 176}, {"atoms": "Si2–F4", "group": "F", "length_ang": 1.704, "bond_order": 0.5, "charge": -0.63, "hydrogen_bonds_accepted": 0, "angle_from_the_leaving_atom": 87}, {"atoms": "Si2–O8", "group": "OH₂", "length_ang": 1.82, "bond_order": 0.45, "charge": -0.72, "hydrogen_bonds_accepted": 0, "angle_from_the_leaving_atom": 90}, {"atoms": "Si2–O11", "group": "OH", "length_ang": 1.724, "bond_order": 0.59, "charge": -0.93, "hydrogen_bonds_accepted": 0, "angle_from_the_leaving_atom": 89}]}, {"point": "saddle 5", "what": "Between the two ends of its descents, H21 moves from O8 to O13 and H26 moves from O13 to O10.", "unstable_mode_per_cm": "342i", "that_mode_mostly_changes": ["O10–H26", "O13–H26"], "free_energy_at_25_C_kJ_per_mol": {"ωB97M-V": 0.5, "PBE0-D3(BJ)": 5.3, "r²SCAN-D4": -7.6, "LC-ωPBE-D3(BJ)": -0.7, "ωB97M-V in C-PCM": -4.9}, "energy_without_thermal_terms_by_ωB97M-V_kJ_per_mol": -86.2, "note": "By ωB97M-V, with the thermal terms, it lies under a neighbouring minimum, and so is no barrier from that side.", "centre": "Si2", "centre's_charge": 1.93, "centre's_neighbours": [{"atoms": "Si2–N5", "group": "NH(Si)(Si), which leaves", "length_ang": 2.024, "bond_order": 0.4, "charge": -1.12, "hydrogen_bonds_accepted": 0}, {"atoms": "Si2–F1", "group": "F", "length_ang": 1.691, "bond_order": 0.51, "charge": -0.64, "hydrogen_bonds_accepted": 0, "angle_from_the_leaving_atom": 86}, {"atoms": "Si2–F3", "group": "F", "length_ang": 1.694, "bond_order": 0.53, "charge": -0.65, "hydrogen_bonds_accepted": 0, "angle_from_the_leaving_atom": 176}, {"atoms": "Si2–F4", "group": "F", "length_ang": 1.705, "bond_order": 0.5, "charge": -0.63, "hydrogen_bonds_accepted": 0, "angle_from_the_leaving_atom": 87}, {"atoms": "Si2–O8", "group": "OH₂", "length_ang": 1.814, "bond_order": 0.46, "charge": -0.73, "hydrogen_bonds_accepted": 0, "angle_from_the_leaving_atom": 90}, {"atoms": "Si2–O11", "group": "OH", "length_ang": 1.724, "bond_order": 0.59, "charge": -0.93, "hydrogen_bonds_accepted": 0, "angle_from_the_leaving_atom": 89}], "other_changing_bonds": [{"atoms": "O8–H21", "length_ang": 1.037, "bond_order": 0.62}, {"atoms": "O10–H26", "length_ang": 1.318, "bond_order": 0.34}, {"atoms": "O13–H21", "length_ang": 1.49, "bond_order": 0.21}, {"atoms": "O13–H26", "length_ang": 1.124, "bond_order": 0.52}]}, "intermediate 3", "saddle 3", "the products' complex"], "barrier_at_25_C_kJ_per_mol": {"ωB97M-V": 81.3, "PBE0-D3(BJ)": 78.1, "r²SCAN-D4": 69.0, "LC-ωPBE-D3(BJ)": 72.9, "ωB97M-V in C-PCM": 82.9}}, "a_third_path": {"mechanism": "associative: the centre takes a new group, and the bond breaks afterwards", "points": ["the reactants' complex", {"point": "held point 2", "what": "No lower saddle was found for this part, in which Si2–O10 forms. In its place this is the structure relaxed with Si2–O10 held apart, from which DFT falls to the bonded side when it's let go.", "force_left_on_that_bond_eV_per_ang": 0.06, "free_energy_at_25_C_kJ_per_mol": {"ωB97M-V": 39.5, "PBE0-D3(BJ)": 39.6, "r²SCAN-D4": 35.6, "LC-ωPBE-D3(BJ)": 43.6, "ωB97M-V in C-PCM": 37.9}, "energy_without_thermal_terms_by_ωB97M-V_kJ_per_mol": -29.7, "centre": "Si2", "centre's_charge": 2.06, "centre's_neighbours": [{"atoms": "Si2–N5", "group": "N(Si)(Si), which leaves", "length_ang": 1.677, "bond_order": 0.83, "charge": -1.35, "hydrogen_bonds_accepted": 0}, {"atoms": "Si2–F1", "group": "F", "length_ang": 1.598, "bond_order": 0.64, "charge": -0.57, "hydrogen_bonds_accepted": 0, "angle_from_the_leaving_atom": 111}, {"atoms": "Si2–F3", "group": "F", "length_ang": 1.592, "bond_order": 0.65, "charge": -0.56, "hydrogen_bonds_accepted": 0, "angle_from_the_leaving_atom": 115}, {"atoms": "Si2–F4", "group": "F", "length_ang": 1.587, "bond_order": 0.66, "charge": -0.56, "hydrogen_bonds_accepted": 0, "angle_from_the_leaving_atom": 114}, {"atoms": "Si2–O10", "group": "OH₂", "length_ang": 3.368, "bond_order": 0, "charge": -0.86, "hydrogen_bonds_accepted": 0, "angle_from_the_leaving_atom": 77}]}, {"point": "intermediate 5", "what": "an adduct", "molecules": "Si₃H₈NOF₃ + OH⁻ + 5 H₂O", "free_energy_at_25_C_kJ_per_mol": {"ωB97M-V": 8.6, "PBE0-D3(BJ)": 3.3, "r²SCAN-D4": -4.0, "LC-ωPBE-D3(BJ)": 7.3, "ωB97M-V in C-PCM": 1.4}, "energy_without_thermal_terms_by_ωB97M-V_kJ_per_mol": -73.3, "centre": "Si2", "centre's_charge": 1.97, "centre's_neighbours": [{"atoms": "Si2–N5", "group": "N(Si)(Si), which leaves", "length_ang": 1.728, "bond_order": 0.75, "charge": -1.34, "hydrogen_bonds_accepted": 0}, {"atoms": "Si2–F1", "group": "F", "length_ang": 1.691, "bond_order": 0.52, "charge": -0.62, "hydrogen_bonds_accepted": 0, "angle_from_the_leaving_atom": 94}, {"atoms": "Si2–F3", "group": "F", "length_ang": 1.634, "bond_order": 0.6, "charge": -0.59, "hydrogen_bonds_accepted": 0, "angle_from_the_leaving_atom": 122}, {"atoms": "Si2–F4", "group": "F", "length_ang": 1.646, "bond_order": 0.58, "charge": -0.58, "hydrogen_bonds_accepted": 1, "angle_from_the_leaving_atom": 120}, {"atoms": "Si2–O10", "group": "OH₂", "length_ang": 1.82, "bond_order": 0.46, "charge": -0.74, "hydrogen_bonds_accepted": 0, "angle_from_the_leaving_atom": 92}]}, {"point": "saddle 6", "what": "Between the two ends of its descents, H25 moves from O10 to O8.", "unstable_mode_per_cm": "607i", "that_mode_mostly_changes": ["O10–H25", "O8–H25"], "free_energy_at_25_C_kJ_per_mol": {"ωB97M-V": 12.1, "PBE0-D3(BJ)": 4.0, "r²SCAN-D4": -5.1, "LC-ωPBE-D3(BJ)": 9.2, "ωB97M-V in C-PCM": 5.7}, "energy_without_thermal_terms_by_ωB97M-V_kJ_per_mol": -66.3, "centre": "Si2", "centre's_charge": 1.96, "centre's_neighbours": [{"atoms": "Si2–N5", "group": "N(Si)(Si), which leaves", "length_ang": 1.736, "bond_order": 0.73, "charge": -1.34, "hydrogen_bonds_accepted": 0}, {"atoms": "Si2–F1", "group": "F", "length_ang": 1.705, "bond_order": 0.51, "charge": -0.62, "hydrogen_bonds_accepted": 0, "angle_from_the_leaving_atom": 92}, {"atoms": "Si2–F3", "group": "F", "length_ang": 1.642, "bond_order": 0.59, "charge": -0.6, "hydrogen_bonds_accepted": 0, "angle_from_the_leaving_atom": 121}, {"atoms": "Si2–F4", "group": "F", "length_ang": 1.656, "bond_order": 0.57, "charge": -0.59, "hydrogen_bonds_accepted": 1, "angle_from_the_leaving_atom": 121}, {"atoms": "Si2–O10", "group": "OH", "length_ang": 1.772, "bond_order": 0.52, "charge": -0.8, "hydrogen_bonds_accepted": 1, "angle_from_the_leaving_atom": 93}], "other_changing_bonds": [{"atoms": "O8–H25", "length_ang": 1.201, "bond_order": 0.43}, {"atoms": "O10–H25", "length_ang": 1.215, "bond_order": 0.41}]}, "intermediate 1", "saddle 1", "intermediate 2", "saddle 2", "intermediate 3", "saddle 3", "the products' complex"], "barrier_at_25_C_kJ_per_mol": {"ωB97M-V": 80.7, "PBE0-D3(BJ)": 73.5, "r²SCAN-D4": 63.5, "LC-ωPBE-D3(BJ)": 69.0, "ωB97M-V in C-PCM": 85.8}}, "net_reaction": {"about": "That bond's reaction with the neutral reagent, between separate molecules in the continuum with no explicit water, each at 1 mol/L but for water, which is pure. Against eight measured equilibria, ωB97M-V's net reactions are 28 kJ/mol (109%) too favourable for the four in which HF replaces a borate's OH, and 6 (47%) off on average for the rest.", "smiles": "F[Si](F)(F)N([SiH3])[SiH3] + O >> O[Si](F)(F)F + [SiH3]N[SiH3]", "free_energy_at_25_C_kJ_per_mol": {"ωB97M-V": -38.2, "PBE0-D3(BJ)": -36.5, "r²SCAN-D4": -42.2, "LC-ωPBE-D3(BJ)": -33.6, "CCSD(T)": -39.1, "ωB97M-V in C-PCM": -42.2}, "energy_without_thermal_terms_by_ωB97M-V_kJ_per_mol": -18.8}, "other_saddles_or_held_points": {"about": "These are the structures' own B3LYP-D4 energies, with no thermal terms, above the reactants' complex. None is on the paths above.", "list": [{"between": ["intermediate 2", "an adduct"], "is_a_saddle": true, "energy_kJ_per_mol": -45.6, "changing_bonds_ang": ["O–H 1.43", "O–H 1.06", "O–H 1.19", "O–H 1.23"]}, {"between": ["intermediate 3", "an adduct"], "is_a_saddle": true, "energy_kJ_per_mol": -20.3, "changing_bonds_ang": ["N–H 1.57", "O–H 1.29", "O–H 1.14", "O–H 1.07"]}]}, "starts_in_the_search": 7352, "series": ["Si–N(SiH₃)₂, with NH₂ or F on the centre, in which what changes is the number of F groups on the centre", "SiF₃ bound to N, in which what changes is the group that leaves", "SiF₃ bound to SiH₃ through a bridge, in which what changes is the bridge", "SiF₃–N(SiH₃)₂ with each etchant"], "structures_ang": {"the separate cluster": ["F -1.927 -1.935 0.408", "Si -1.650 -0.385 0.175", "F -2.467 0.034 -1.125", "F -2.358 0.335 1.406", "N -0.030 0.000 -0.006", "Si 1.137 -0.373 1.275", "Si 0.601 0.782 -1.466", "H 1.771 0.876 1.752", "H 2.174 -1.291 0.753", "H 0.373 -1.018 2.368", "H 2.046 0.982 -1.212", "H 0.401 -0.089 -2.646", "H -0.073 2.082 -1.682"], "the reactants' complex": ["F -1.111 0.504 3.308", "Si -0.189 0.926 2.068", "F 0.099 -0.472 1.369", "F 1.169 1.429 2.720", "N -0.982 2.087 1.150", "Si -2.721 1.955 0.838", "Si -0.216 3.524 0.461", "O 1.567 -3.149 1.119", "O 2.912 -1.257 -0.416", "O 1.716 1.186 -0.205", "O 1.285 -1.897 -2.571", "O -0.311 0.439 -2.030", "O -1.938 -1.509 -0.949", "O -0.101 -3.328 -0.849", "H -2.966 2.405 -0.550", "H -3.115 0.539 1.011", "H -3.484 2.811 1.775", "H 0.031 3.372 -0.988", "H 1.037 3.821 1.183", "H -1.187 4.631 0.651", "H 0.879 -3.270 0.369", "H 2.516 -1.896 0.225", "H 2.442 -1.478 -1.258", "H 2.351 1.824 -0.561", "H 2.196 0.316 -0.209", "H 0.749 -2.510 -1.969", "H 0.769 -1.063 -2.559", "H 0.336 0.748 -1.359", "H -0.916 -0.180 -1.556", "H -1.253 -2.267 -0.877", "H -2.266 -1.369 -0.049", "H -0.393 -4.216 -1.099", "H 1.096 -2.658 1.808"], "held point 1": ["F 1.518 2.906 1.902", "Si 0.734 3.272 0.570", "F -0.764 2.774 0.780", "F 0.603 4.863 0.553", "N 1.482 2.709 -0.820", "Si 0.993 3.342 -2.403", "Si 2.772 1.495 -0.869", "O -2.328 -2.857 2.608", "O 0.480 -0.071 0.870", "O -1.489 -0.200 2.812", "O -0.928 0.180 -1.499", "O 1.316 -2.690 0.690", "O -2.344 -2.114 -1.329", "O -1.109 -3.537 0.427", "H 1.929 4.397 -2.852", "H 1.018 2.215 -3.362", "H -0.372 3.898 -2.268", "H 2.282 0.231 -1.455", "H 3.320 1.293 0.485", "H 3.821 2.043 -1.766", "H -3.278 -2.917 2.429", "H -0.005 0.035 0.019", "H 0.855 -0.984 0.826", "H -1.809 -1.130 2.755", "H -0.790 -0.140 2.117", "H -1.468 -0.656 -1.477", "H -0.321 0.066 -2.246", "H 1.657 -3.032 1.530", "H 0.374 -3.082 0.598", "H -3.229 -1.952 -0.970", "H -1.871 -2.706 -0.634", "H -1.873 -3.167 1.746", "H -1.175 -4.483 0.235"], "intermediate 1": ["F 0.889 -1.375 0.360", "Si 0.688 0.160 1.153", "F 1.770 0.783 0.059", "F 0.559 1.717 1.844", "N 1.286 -0.515 2.648", "Si 1.534 0.546 4.012", "Si 1.606 -2.228 2.752", "O 0.643 2.225 -2.125", "O -1.772 2.313 -0.756", "O -0.920 0.223 0.732", "O -2.802 0.506 -2.643", "O 0.255 -2.187 -2.204", "O -2.179 -1.593 -0.892", "O -0.203 0.148 -3.662", "H 2.090 -0.272 5.121", "H 2.518 1.622 3.738", "H 0.280 1.159 4.517", "H 0.418 -3.058 2.433", "H 2.742 -2.670 1.905", "H 1.977 -2.530 4.158", "H -1.508 1.624 -0.093", "H -2.146 3.050 -0.252", "H -0.210 2.401 -1.662", "H -1.301 -0.523 0.203", "H 1.194 1.807 -1.439", "H -1.965 0.374 -3.141", "H -2.583 1.230 -2.017", "H 0.641 -1.883 -1.360", "H 0.176 -1.373 -2.754", "H -1.413 -1.965 -1.384", "H -2.520 -0.896 -1.500", "H 0.175 0.923 -3.168", "H 0.082 0.254 -4.582"], "saddle 1": ["F 0.085 0.310 -0.518", "Si -1.517 -0.239 -0.736", "F -1.636 0.811 -2.045", "F -3.199 -0.445 -0.810", "N -1.079 -1.746 -1.574", "Si -2.314 -2.639 -2.389", "Si 0.560 -2.290 -1.511", "O -2.089 1.893 0.257", "O 2.084 3.555 1.035", "O 2.786 -0.770 1.926", "O -1.517 -0.674 0.921", "O -0.279 2.592 2.185", "O 0.239 -0.024 2.870", "O 2.618 1.105 -0.113", "H -3.082 -1.804 -3.350", "H -3.296 -3.273 -1.468", "H -1.682 -3.736 -3.169", "H 1.497 -1.450 -2.306", "H 1.091 -2.347 -0.124", "H 0.635 -3.667 -2.068", "H -2.012 2.547 -0.453", "H 2.349 2.733 0.558", "H 1.918 4.207 0.338", "H 2.635 -1.628 1.500", "H 2.835 -0.132 1.177", "H -0.378 -0.317 2.152", "H -2.386 -0.956 1.236", "H 0.536 2.970 1.782", "H -1.418 2.171 0.936", "H -0.015 1.690 2.492", "H 1.133 -0.302 2.569", "H 1.720 0.830 -0.396", "H 3.179 1.025 -0.900"], "intermediate 2": ["F 0.795 -2.529 1.016", "Si 0.578 -0.886 0.614", "F 0.797 -0.416 2.243", "F -1.121 -1.042 0.975", "N 2.366 -0.679 0.215", "Si 3.372 -2.071 0.336", "Si 3.004 0.874 -0.160", "O 0.138 -1.200 -1.050", "O -2.252 -1.648 -2.099", "O 0.287 0.957 0.300", "O -3.373 0.770 -1.446", "O -2.993 0.796 1.348", "O -0.937 1.904 -1.816", "O -0.950 2.468 2.101", "H 4.760 -1.708 -0.068", "H 3.486 -2.635 1.710", "H 2.965 -3.186 -0.564", "H 2.874 1.876 0.933", "H 2.429 1.486 -1.390", "H 4.467 0.744 -0.419", "H -0.692 2.330 3.025", "H -3.376 0.803 -0.464", "H -2.617 -2.433 -1.665", "H -0.081 1.513 1.047", "H -1.347 -1.518 -1.690", "H 0.915 -1.256 -1.620", "H -1.858 1.530 -1.755", "H -3.688 0.472 1.941", "H -2.341 0.059 1.269", "H -0.170 1.251 -0.548", "H -0.575 1.553 -2.644", "H -3.069 -0.146 -1.663", "H -1.794 1.968 1.989"], "saddle 2": ["F 2.731 0.803 1.446", "Si 1.286 -0.141 1.290", "F 2.199 -1.506 1.843", "F 0.920 0.298 2.930", "N -0.291 -1.239 1.296", "Si -1.488 -0.809 2.485", "Si -0.019 -2.948 1.112", "O 0.401 1.290 0.710", "O 0.295 1.758 -3.476", "O -1.898 1.803 -0.568", "O 1.689 -0.537 -0.383", "O 0.195 -0.734 -2.455", "O 1.574 2.680 -1.276", "O -1.709 -0.797 -0.972", "H -2.753 -1.526 2.139", "H -1.808 0.635 2.474", "H -1.171 -1.226 3.877", "H 0.910 -3.255 0.001", "H 0.458 -3.640 2.340", "H -1.322 -3.594 0.773", "H 0.314 1.924 1.435", "H -1.032 1.649 -0.096", "H -0.586 2.160 -3.521", "H 0.735 2.179 -2.690", "H 1.418 3.610 -1.055", "H 2.376 -1.215 -0.421", "H -1.662 2.289 -1.373", "H 0.202 0.159 -2.897", "H 0.853 -0.652 -1.675", "H 1.178 2.163 -0.520", "H -1.181 -0.961 -0.099", "H -0.848 -0.789 -1.767", "H -1.966 0.170 -0.906"], "intermediate 3": ["F 2.773 0.903 1.489", "Si 1.348 0.009 1.275", "F 2.156 -1.435 1.730", "F 0.924 0.252 2.921", "N -0.365 -1.165 1.194", "Si -1.563 -0.764 2.468", "Si -0.007 -2.916 1.036", "O 0.392 1.395 0.807", "O -0.275 2.242 -2.992", "O -1.883 1.830 -0.690", "O 1.631 -0.329 -0.404", "O 0.226 -0.485 -2.661", "O 1.511 3.066 -1.022", "O -2.136 -0.873 -1.254", "H -2.846 -1.391 2.057", "H -1.766 0.692 2.567", "H -1.140 -1.369 3.746", "H 0.960 -3.154 -0.050", "H 0.440 -3.453 2.335", "H -1.288 -3.579 0.678", "H 0.176 1.946 1.572", "H -1.099 1.644 -0.120", "H -0.089 1.277 -3.018", "H 0.418 2.593 -2.385", "H 2.424 2.782 -1.177", "H 2.301 -1.016 -0.519", "H -1.472 2.069 -1.551", "H 0.731 -1.054 -3.261", "H 0.760 -0.431 -1.818", "H 1.162 2.443 -0.333", "H -0.828 -0.914 0.301", "H -1.370 -0.904 -1.867", "H -2.209 0.089 -1.054"], "saddle 3": ["F 1.013 -1.548 2.453", "Si 0.339 -0.032 2.104", "F 1.725 0.666 2.781", "F -0.560 0.035 3.506", "N 1.871 -0.241 0.131", "Si 2.400 -1.909 -0.028", "Si 3.057 1.052 0.155", "O -0.812 -0.773 1.067", "O -2.417 -1.207 -2.517", "O -0.112 1.479 1.430", "O -3.293 1.061 -1.270", "O -3.390 -0.011 1.278", "O -0.695 2.029 -1.167", "O 0.171 -0.337 -2.376", "H 3.115 -2.107 -1.320", "H 3.353 -2.229 1.056", "H 1.236 -2.820 -0.020", "H 2.447 2.341 0.541", "H 3.660 1.228 -1.195", "H 4.140 0.678 1.091", "H 1.171 -0.073 -0.606", "H -3.422 0.737 -0.346", "H -2.587 -1.951 -1.919", "H 0.424 2.212 1.762", "H -0.731 -0.732 -2.482", "H -0.785 -1.738 1.105", "H -2.403 1.493 -1.243", "H -3.448 0.644 1.990", "H -2.433 -0.282 1.255", "H -0.471 1.822 -0.224", "H -0.321 1.274 -1.672", "H -2.812 -0.416 -2.062", "H 0.570 -0.345 -3.258"], "the products' complex": ["F 0.317 -2.925 -1.557", "Si -1.180 -2.176 -1.228", "F -2.717 -1.453 -0.934", "F -1.792 -2.818 -2.612", "N 1.120 -0.066 1.173", "Si 1.033 -1.338 2.357", "Si 2.442 1.037 0.928", "O -1.352 -3.021 0.200", "O -1.212 1.582 1.648", "O -3.332 -0.270 1.505", "O -0.445 -0.686 -1.307", "O 1.601 0.272 -2.784", "O -1.639 1.729 -1.101", "O 0.628 2.806 -2.318", "H -0.355 -1.488 2.855", "H 1.473 -2.650 1.815", "H 1.922 -0.960 3.482", "H 3.459 0.516 -0.025", "H 1.932 2.321 0.389", "H 3.091 1.269 2.240", "H -0.616 -3.622 0.382", "H -0.364 1.079 1.620", "H -1.092 2.277 2.311", "H -3.128 -0.703 0.653", "H -2.614 0.389 1.617", "H -1.524 1.838 -0.132", "H -1.011 0.126 -1.232", "H 2.452 0.047 -2.382", "H 0.614 -0.286 0.299", "H 1.071 1.938 -2.491", "H -0.872 2.197 -1.506", "H 1.169 3.226 -1.632", "H 0.917 -0.188 -2.233"], "saddle 4": ["F 0.563 -1.499 1.740", "Si 1.336 -1.510 0.218", "F 2.827 -1.765 1.002", "F 1.094 -3.191 0.073", "N -0.381 -1.229 -0.638", "Si -0.270 -0.865 -2.377", "Si -1.577 -2.505 -0.310", "O 1.561 0.325 0.494", "O -0.405 3.119 0.271", "O -1.612 0.830 0.200", "O 2.078 -1.339 -1.326", "O 1.775 2.383 -1.141", "O -1.486 0.106 2.749", "O 0.688 1.829 2.496", "H 0.411 0.414 -2.648", "H 0.258 -1.979 -3.191", "H -1.689 -0.686 -2.809", "H -1.532 -2.980 1.084", "H -2.921 -1.920 -0.554", "H -1.410 -3.637 -1.252", "H 1.675 1.001 -0.236", "H -1.020 3.857 0.152", "H 1.541 2.199 -2.063", "H -0.954 2.262 0.194", "H -2.476 0.809 -0.235", "H -1.664 0.404 1.807", "H 2.973 -0.976 -1.305", "H 0.963 2.794 -0.745", "H -0.940 -0.222 -0.212", "H -0.100 1.304 2.773", "H -0.860 -0.627 2.608", "H 0.319 2.490 1.869", "H 1.233 0.806 1.313"], "intermediate 4": ["F 0.392 -2.244 1.532", "Si 1.291 -1.869 0.150", "F 2.701 -2.446 0.892", "F 0.986 -3.395 -0.544", "N -0.457 -1.272 -0.663", "Si -0.226 -0.288 -2.144", "Si -1.631 -2.607 -0.889", "O 1.527 -0.218 0.879", "O -1.720 2.763 -0.317", "O -1.876 0.482 0.918", "O 2.114 -1.269 -1.240", "O 2.554 1.971 -0.132", "O -0.056 0.905 2.536", "O 0.553 3.272 1.162", "H 0.553 0.929 -1.868", "H 0.307 -1.098 -3.255", "H -1.596 0.136 -2.545", "H -1.673 -3.506 0.277", "H -2.965 -1.976 -1.047", "H -1.315 -3.335 -2.136", "H 0.914 0.162 1.605", "H -2.471 3.322 -0.069", "H 2.434 2.051 -1.090", "H -1.873 1.875 0.158", "H -2.731 0.166 1.239", "H -0.923 0.707 1.939", "H 2.382 -1.970 -1.848", "H 1.844 2.544 0.268", "H -0.960 -0.617 0.017", "H 0.409 2.561 1.824", "H -0.196 0.517 3.412", "H -0.253 3.203 0.590", "H 1.963 0.544 0.388"], "saddle 5": ["F 0.400 -2.262 1.531", "Si 1.301 -1.873 0.154", "F 2.712 -2.458 0.888", "F 0.993 -3.393 -0.553", "N -0.453 -1.273 -0.657", "Si -0.222 -0.281 -2.134", "Si -1.626 -2.610 -0.887", "O 1.531 -0.231 0.891", "O -1.745 2.785 -0.328", "O -1.881 0.499 0.942", "O 2.119 -1.266 -1.238", "O 2.563 1.967 -0.126", "O -0.053 0.898 2.493", "O 0.547 3.257 1.160", "H 0.558 0.934 -1.852", "H 0.310 -1.088 -3.248", "H -1.593 0.145 -2.531", "H -1.661 -3.517 0.272", "H -2.962 -1.980 -1.034", "H -1.312 -3.325 -2.141", "H 0.897 0.165 1.609", "H -2.492 3.348 -0.078", "H 2.439 2.037 -1.085", "H -1.896 1.908 0.155", "H -2.712 0.185 1.323", "H -0.966 0.698 1.869", "H 2.382 -1.965 -1.851", "H 1.846 2.533 0.270", "H -0.949 -0.626 0.025", "H 0.390 2.528 1.802", "H -0.185 0.525 3.376", "H -0.254 3.212 0.582", "H 1.974 0.524 0.400"], "held point 2": ["F -2.212 1.466 3.420", "Si -1.502 1.529 1.990", "F -1.741 0.071 1.399", "F -2.378 2.531 1.124", "N 0.106 1.982 2.127", "Si 0.856 3.337 1.267", "Si 1.180 1.110 3.237", "O 0.246 -2.213 0.876", "O 2.297 -1.407 -2.804", "O -0.425 1.512 -1.201", "O 0.062 -2.876 -3.186", "O 1.627 -0.192 -0.397", "O -2.520 -0.254 -1.708", "O -1.397 -2.508 -1.099", "H 1.662 4.073 2.273", "H 1.765 2.857 0.206", "H -0.195 4.214 0.714", "H 2.507 0.998 2.591", "H 0.588 -0.225 3.480", "H 1.313 1.846 4.515", "H -0.438 -2.358 0.128", "H 3.025 -2.041 -2.722", "H 1.487 -1.964 -2.970", "H 0.308 0.921 -0.912", "H -1.172 0.900 -1.398", "H -0.549 -2.752 -2.367", "H -0.450 -2.548 -3.941", "H 1.915 -0.625 -1.234", "H 1.165 -0.909 0.103", "H -2.115 -1.164 -1.477", "H -2.729 -0.302 -2.652", "H -2.035 -3.223 -0.967", "H -0.251 -1.785 1.588"], "intermediate 5": ["F 1.511 2.117 -2.261", "Si 1.088 1.144 -0.943", "F 0.380 2.427 -0.219", "F 0.155 0.230 -1.945", "N 2.721 0.686 -0.617", "Si 3.927 0.883 -1.871", "Si 3.200 0.134 0.974", "O -1.407 0.975 1.947", "O -2.680 -0.268 -1.512", "O 0.477 0.147 0.452", "O -0.004 -2.315 0.157", "O -3.161 1.889 0.049", "O -2.647 -1.342 2.638", "O -2.526 -2.218 0.211", "H 3.438 0.374 -3.173", "H 4.380 2.287 -2.035", "H 5.109 0.072 -1.485", "H 2.846 -1.281 1.241", "H 2.644 0.991 2.046", "H 4.680 0.244 1.039", "H -2.050 1.387 1.316", "H -1.753 -0.150 -1.781", "H -2.657 -1.053 -0.865", "H 0.308 -0.872 0.304", "H -0.280 0.508 1.059", "H -1.051 -2.346 0.144", "H 0.283 -2.624 -0.715", "H -3.006 1.125 -0.574", "H -2.838 2.670 -0.425", "H -3.572 -1.191 2.882", "H -2.672 -1.737 1.696", "H -2.977 -3.046 -0.003", "H -1.867 0.153 2.266"], "saddle 6": ["F 1.503 2.056 -2.281", "Si 1.069 1.108 -0.932", "F 0.384 2.439 -0.257", "F 0.146 0.187 -1.954", "N 2.721 0.683 -0.612", "Si 3.932 0.962 -1.840", "Si 3.167 0.077 0.966", "O -1.349 0.956 1.847", "O -2.680 -0.281 -1.511", "O 0.454 0.175 0.443", "O -0.024 -2.387 0.150", "O -3.109 1.847 0.073", "O -2.529 -1.254 2.604", "O -2.579 -2.205 0.235", "H 3.516 0.424 -3.158", "H 4.301 2.391 -1.996", "H 5.160 0.231 -1.435", "H 2.766 -1.332 1.201", "H 2.641 0.923 2.064", "H 4.650 0.130 1.047", "H -2.014 1.376 1.223", "H -1.749 -0.180 -1.769", "H -2.679 -1.061 -0.856", "H 0.309 -0.814 0.298", "H -0.445 0.581 1.152", "H -1.053 -2.391 0.145", "H 0.243 -2.705 -0.725", "H -2.982 1.095 -0.574", "H -2.824 2.644 -0.400", "H -3.432 -1.093 2.916", "H -2.625 -1.689 1.672", "H -3.078 -3.017 0.065", "H -1.812 0.126 2.200"]}, "run_times": ["search by a learned potential (OrbMol-v2) plus a model of solvation (33 atoms): 762 s on 32 vCPUs (AMD EPYC).", "convergence of saddles, with the descents to their ends, by B3LYP-D4 in C-PCM water, in PySCF, 10 runs (33 atoms): 517 to 1,955 s each on 16 vCPUs (AMD EPYC, Intel Xeon).", "relaxation of the lowest candidates by B3LYP-D4 in C-PCM water, in PySCF, 7 runs (33 atoms): 443 to 880 s each on 16 vCPUs (AMD EPYC, Intel Xeon).", "vibrations by B3LYP-D4 in C-PCM water, in PySCF, 15 runs (33 atoms): 1,036 to 1,616 s each on 32 vCPUs (AMD EPYC, Intel Xeon).", "def2-TZVPD single points in PySCF, in four functionals in SMD water, and in ωB97M-V also in C-PCM and a vacuum, 16 runs (33 atoms): 710 to 1,169 s each on 8 vCPUs (AMD EPYC, Intel Xeon).", "search by a learned potential (OrbMol-v2) plus a model of solvation, 2 runs (13 to 20 atoms): 105 to 803 s each on 16 vCPUs (AMD EPYC).", "relaxation of the lowest candidates by B3LYP-D4 in C-PCM water, in PySCF, 5 runs (3 to 20 atoms): 16 to 267 s each on 4 vCPUs (AMD EPYC).", "vibrations by B3LYP-D4 in C-PCM water, in PySCF, 2 runs (13 to 20 atoms): 154 to 323 s each on 16 vCPUs (AMD EPYC, Intel Xeon).", "search by a learned potential (OrbMol-v2) plus a model of solvation, 3 runs (3 to 10 atoms): 10 to 133 s each on 4 vCPUs (AMD EPYC).", "vibrations by B3LYP-D4 in C-PCM water, in PySCF, 3 runs (3 to 10 atoms): 7 to 86 s each on 4 vCPUs (AMD EPYC).", "def2-TZVPD single points in PySCF, in four functionals in SMD water, and in ωB97M-V also in C-PCM and a vacuum, 5 runs (3 to 20 atoms): 18 to 290 s each on 4 vCPUs (AMD EPYC)."]}